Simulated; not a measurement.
{"formula": "CaSn2Sb", "space_group": "P4/mmm", "property": "optical response and colour of a metal", "method": {"name": "r²SCAN+rVV10", "program": "dft", "known_error": "In our tests on 21 metals, its reflectance near 633 nm missed the measured one by 4 percentage points in the median, but by 19 to 28 in copper, TiN and AuAl₂, and in an earlier test by 38 in VN."}, "notes": ["The spectrum is that of independent particles, without local fields or spin–orbit coupling. The free electrons' damping isn't calculated, but taken as 0.1 eV. The transitions between bands are smeared by 0.1 eV, and their lifetimes, which would smooth peaks and dips, are left out.", "A reflectance is a flat surface's at normal incidence, and the colour is that of its mirror reflection in daylight. They and ε are means over polarisations. The film is free-standing and has that mean ε, and the sunlight is AM1.5G. The sphere is far smaller than the wavelength, and a value for a range is a mean over photon energy.", "The lowest plasmon is taken as the first energy at which ε₁ rises through zero with an ε₂ under 2, or under 5 if that zero is sharp. The strongest peak of energy loss can lie far higher. Over 8 eV ε₁ often grazes zero, so the plasmon can be many eV wide, and another zero could have counted. Its energy hasn't been tested against measurement."], "values": {"unscreened_plasma_energy_of_free_electrons_eV": 7.17, "least_unscreened_plasma_energy_over_polarisations_eV": 6.29, "polarisation_of_plasmon_and_onset": "along c", "lowest_plasmon_eV": 13.61, "interband_onset_eV": null, "reflectance_percent": {"450 nm": 74, "550 nm": 78, "633 nm": 80, "650 nm": 80}, "permittivity_at_633_nm": {"ε1": -25, "ε2": 21}, "interband_ε2": {"0.5 eV": 74, "0.75 eV": 84, "1 eV": 60, "1.25 eV": 46, "1.5 eV": 32, "2 eV": 19, "3 eV": 8.4, "5 eV": 5.3}, "plasmonic_quality_−ε1/ε2_at_633_nm": 1.2, "colour_CIELAB": {"L*": 91, "a*": 0, "b*": 3, "C*": 3}, "sunlight_absorbed_by_an_opaque_piece_percent": 20, "daylight_through_a_10_nm_film_percent": 19, "width_of_hyperbolic_range_eV": 0.0, "absorption_of_a_small_sphere_in_water_um2_per_um3": {"400 to 700 nm": 11, "700 to 1350 nm": 2.0}, "mean_interband_ε2_from_800_to_2500_nm": 60}, "structure": {"cell": {"a": 4.576, "c": 5.1}, "sites": [["Ca", "1a", 0, 0, 0], ["Sn", "2e", 0, 0.5, 0.5], ["Sb", "1c", 0.5, 0.5, 0]], "relaxed_in": "r²SCAN+rVV10", "starting_structure": "a calculated one from the Alexandria database"}, "ground_state": {"method": "r²SCAN+rVV10", "program": "dft", "energy_above_hull_meV_per_atom": 123, "magnetic_order": "none"}, "notes_on_the_results": {"notes": ["The free electrons' plasma energy is 7.17 eV (6.3 across c and 8.7 along c). The plasmon is given for light polarised along c, where the crystal conducts best. With the transitions between bands, the lowest plasmon lies at 13.61 eV, where that polarisation's ε₁ rises through zero and ε₂, with the free electrons' part, is 0.23.", "Up to 8 eV, the mean ε₂ of the transitions between bands has a local peak of 84 at 0.7 eV. For light polarised along c, the ε₂ of the transitions between bands is already over 1 at 0.3 eV, the lowest energy that is looked at, so no onset is given. A clear window, in which it stays under 1 just above the plasmon, is looked for only where the plasmon lies under 5 eV.", "At 633 nm, depending on the polarisation, it reflects 78% across c and 83% along c, a contrast of 5 points.", "The absorption of a small sphere of it in water has no strong, clear peak between 0.5 and 5 eV, but rises to 101 μm² per μm³ by 5 eV. The sphere's plasmon needs ε₁ near −3.5 and a small ε₂."]}, "run_times": {"this_property": ["r²SCAN+rVV10 single point with independent-particle optics (4 atoms, 588 k-points, 294-point k-mesh for the optics, 64 bands, k·p interpolation between the k-points): 41 s on 4 vCPUs (AMD EPYC)."]}}